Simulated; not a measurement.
{"formula": "C22H28Ag2N4O10S2", "space_group": "P-1", "property": "Bader charges", "method": {"name": "r²SCAN+rVV10, with Bader's analysis of the density", "program": "our DFT code", "known_error": "In our tests on over 100 crystals, our DFT code's and VASP's mean charges of an element differed by 0.01 e in the median, and by about 0.3 e at most, in perchlorates, where our DFT code's match a calculation with all the electrons."}, "notes": ["Sites are numbered by element in the order of the structure's list, and are given only where an element's atoms differ by 0.05 e or more.", "A Bader charge is not an oxidation state: in a salt it's usually smaller, and in an alloy it also counts how the atoms share the space.", "Our own script averages the atoms' charges, and gives any maximum of the density on a bond between two like atoms of a non-metal or metalloid to those atoms.", "The remaining notes are on the crystal's structure and ground state.", "r²SCAN+rVV10 puts Cu's and Ag's filled d levels too high, so such a compound's gap is typically 0.6 to 1.1 eV too narrow, and can close."], "values": {"mean_charges_e": {"Ag": 0.62, "C": 0.17, "O": -1.36, "N": -1.3, "H": 0.25, "S": 3.38}, "charges_of_unlike_sites_e": {"C1": 0.53, "C2": -0.02, "C3": -0.14, "C4": 0.52, "C5": -0.01, "C6": -0.02, "C7": -0.01, "C8": -0.03, "C9": 0.52, "C10": -0.02, "C11": 0.5, "O1": -1.41, "O2": -1.42, "O3": -1.27, "O4": -1.41, "O5": -1.28, "H1": 0.11, "H2": 0.11, "H3": 0.09, "H4": 0.07, "H5": 0.07, "H6": 0.63, "H7": 0.12, "H8": 0.63, "H9": 0.11, "H10": 0.13, "H11": 0.64, "H12": 0.63, "H13": 0.1, "H14": 0.14}, "mean_basin_volumes_Å3": {"Ag": 23.0, "C": 10.2, "O": 18.4, "N": 12.7, "H": 4.8, "S": 4.9}}, "structure": {"cell": {"a": 7.783, "b": 9.158, "c": 10.263, "alpha": 71.81, "beta": 76.46, "gamma": 72.95}, "sites": [["Ag", "2i", 0.1955, 0.4666, 0.0592], ["C", "2i", 0.0292, 0.3392, 0.3613], ["C", "2i", 0.0908, 0.6642, 0.5154], ["C", "2i", 0.0995, 0.9901, 0.0024], ["C", "2i", 0.1085, 0.4013, 0.7322], ["C", "2i", 0.2261, 0.5285, 0.4997], ["C", "2i", 0.2332, 0.3946, 0.6127], ["C", "2i", 0.3555, 0.5265, 0.3695], ["C", "2i", 0.3678, 0.6663, 0.2661], ["C", "2i", 0.4065, 0.6086, 0.7789], ["C", "2i", 0.4719, 0.3862, 0.3438], ["C", "2i", 0.4922, 0.6621, 0.146], ["O", "2i", 0.0075, 0.2554, 0.0711], ["O", "2i", 0.0571, 0.0099, 0.2563], ["O", "2i", 0.265, 0.9921, 0.5626], ["O", "2i", 0.3153, 0.0922, 0.0937], ["O", "2i", 0.4848, 0.9555, 0.3259], ["N", "2i", 0.0219, 0.4686, 0.2538], ["N", "2i", 0.3949, 0.4731, 0.877], ["H", "2i", 0.0745, 0.7729, 0.4332], ["H", "2i", 0.1353, 0.235, 0.3488], ["H", "2i", 0.1123, 0.3005, 0.8223], ["H", "2i", 0.1736, 0.0359, 0.9], ["H", "2i", 0.1666, 0.8661, 0.0421], ["H", "2i", 0.1523, 0.9781, 0.6249], ["H", "2i", 0.2848, 0.78, 0.2788], ["H", "2i", 0.3444, 1.0052, 0.6176], ["H", "2i", 0.312, 0.7153, 0.7995], ["H", "2i", 0.3352, 0.285, 0.6117], ["H", "2i", 0.3855, -0.0323, 0.4039], ["H", "2i", 0.4298, 0.0061, 0.2417], ["H", "2i", 0.4718, 0.2719, 0.4173], ["H", "2i", 0.4923, 0.2302, 0.9336], ["S", "2i", 0.1215, 0.0956, 0.1152]], "relaxed_in": "r²SCAN+rVV10", "starting_structure": "a measured one from the Crystallography Open Database"}, "ground_state": {"method": "r²SCAN+rVV10", "program": "our DFT code", "energy_above_hull_meV_per_atom": 196, "magnetic_order": "none"}, "run_times": {"this_property": ["Our DFT code, r²SCAN+rVV10 single point with Bader charges (68 atoms, 60 k-points): 43 s on 16 vCPUs (AMD EPYC)."]}}